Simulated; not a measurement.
{"formula": "Cd4P2I3", "space_group": "Pbca", "property": "a calculation that gave no result", "of": "relaxed structure and ground state", "method": {"name": "HSE06", "program": "VASP 6.6.1", "in_general": "The crystal is relaxed with density functional theory in VASP, a plane-wave PAW code, using HSE06, a hybrid functional with a quarter of exact exchange at short range, with spin. DFT starts from a learned potential's guess (PET-MAD or PET-OMat) where that lies near the starting structure, and from the starting structure too where the guess goes far. A few collinear magnetic orders are tried wherever a moment survives, and the relaxation keeps the starting symmetry unless such an order lowers it. All this is at 0 K, for perfectly ordered crystals, without zero-point energy, spin–orbit coupling, a Hubbard U or long-range dispersion forces. VASP gives the energies, forces and stresses, and our own optimiser moves the atoms and the cell, with the stress corrected for the finite cutoff."}, "notes": ["Its times may leave out other runs that it had begun."], "structure": {"relaxed_in": null, "starting_structure": "a measured one from the Crystallography Open Database", "before_relaxation": {"space_group": "Pbca", "cell": {"a": 12.654, "b": 12.89, "c": 12.725}, "sites": [["Cd", "8c", 0.041, 0.2146, 0.0735], ["Cd", "8c", 0.0881, 0.0579, 0.7902], ["Cd", "8c", 0.0947, 0.5178, 0.9304], ["Cd", "8c", 0.2032, 0.5928, 0.5745], ["P", "8c", 0.0531, 0.5476, 0.452], ["P", "8c", 0.0964, 0.102, 0.5982], ["I", "8c", 0.0631, 0.7485, 0.676], ["I", "8c", 0.1828, 0.0748, 0.247], ["I", "8c", 0.2471, 0.6812, 0.9296]]}}, "notes_on_the_results": {"notes": ["The cell is over our size limit for HSE06 in VASP, which counts its volume, electrons and k-points."]}, "run_times": {"this_calculation": ["The learned potential PET-MAD, first guess at the structure, which DFT may not use (72 atoms): 16 s on 4 vCPUs (AMD EPYC).", "VASP, r²SCAN single point, 2 runs (72 atoms): 22 min (2 k-points, spin-polarised, light settings) and 48 min (3×3×3 k-mesh) on 16 vCPUs (AMD EPYC).", "The learned potential PET-OMat, finite-difference Hessian to precondition DFT's relaxation (72 atoms): 18 s on 4 vCPUs (AMD EPYC).", "VASP, r²SCAN relaxation (72 atoms, 2 k-points, 4 steps): 30 min on 16 vCPUs (AMD EPYC).", "Together these used 27 vCPU-hours."]}}